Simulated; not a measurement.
{"formula": "C6H14CuN8O10", "space_group": "P-1", "property": "Bader charges", "method": {"name": "r²SCAN+rVV10, with Bader's analysis of the density", "program": "our DFT code", "known_error": "In our tests on over 100 crystals, our DFT code's and VASP's mean charges of an element differed by 0.01 e in the median, and by about 0.3 e at most, in perchlorates, where our DFT code's match a calculation with all the electrons."}, "notes": ["Sites are numbered by element in the order of the structure's list, and are given only where an element's atoms differ by 0.05 e or more.", "A Bader charge is not an oxidation state: in a salt it's usually smaller, and in an alloy it also counts how the atoms share the space.", "Our own script averages the atoms' charges, and gives any maximum of the density on a bond between two like atoms of a non-metal or metalloid to those atoms.", "The remaining notes are on the crystal's structure and ground state.", "r²SCAN binds monovalent Cu in oxides too weakly against divalent Cu and the metal, by about 0.1 eV for each Cu atom in our test against measurement. So it makes Cu₂O unstable against CuO and Cu, though the real one is stable.", "Without a U, the gap in r²SCAN+rVV10 of a compound with moments on an open d shell can be several times too narrow.", "r²SCAN+rVV10 can choose the wrong magnetic order, or give one to a crystal that really has none."], "structure": {"cell": {"a": 7.232, "b": 10.102, "c": 10.313, "alpha": 102.06, "beta": 95.45, "gamma": 104.87}, "sites": [["Cu", "2i", 0.0532, 0.3981, 0.0296], ["C", "2i", 0.1933, 0.4999, 0.8092], ["C", "2i", 0.3027, 0.6708, 0.1469], ["C", "2i", 0.3148, 0.0103, 0.8118], ["C", "2i", 0.3287, 0.4986, 0.7062], ["C", "2i", 0.4735, 0.3175, 0.3833], ["C", "2i", 0.493, 0.7688, 0.2253], ["O", "2i", 0.0604, 0.7482, 0.5708], ["O", "2i", 0.0849, 0.2096, 0.0817], ["O", "2i", 0.0988, 0.1619, 0.5586], ["O", "2i", 0.098, 0.5886, 0.8202], ["O", "2i", 0.1905, 0.7214, 0.0857], ["O", "2i", 0.1896, 0.4082, 0.876], ["O", "2i", 0.2133, 0.8806, 0.4509], ["O", "2i", 0.2307, 0.0659, 0.1423], ["O", "2i", 0.2738, 0.5421, 0.1497], ["O", "2i", 0.39, 0.2392, 0.0663], ["N", "2i", 0.0596, 0.8232, 0.487], ["N", "2i", 0.1504, 0.0435, 0.7884], ["N", "2i", 0.2375, 0.1718, 0.0962], ["N", "2i", 0.3184, 0.3643, 0.3659], ["N", "2i", 0.3167, 0.9013, 0.8638], ["N", "2i", 0.3575, 0.6185, 0.6481], ["N", "2i", 0.4609, 0.2066, 0.4364], ["N", "2i", 0.4802, 0.087, 0.7833], ["H", "2i", 0.0274, 0.9907, 0.8171], ["H", "2i", 0.1341, 0.1021, 0.7216], ["H", "2i", 0.1879, 0.3114, 0.386], ["H", "2i", 0.1894, 0.8371, 0.8738], ["H", "2i", 0.2466, 0.6617, 0.6346], ["H", "2i", 0.2717, 0.3983, 0.6303], ["H", "2i", 0.3158, 0.4349, 0.3099], ["H", "2i", 0.3301, 0.1521, 0.4524], ["H", "2i", 0.3932, 0.2712, 0.8171], ["H", "2i", 0.3992, 0.9421, 0.1925], ["H", "2i", 0.4403, 0.8769, 0.8902], ["H", "2i", 0.4217, 0.8283, 0.5442], ["H", "2i", 0.4643, 0.4968, 0.7608], ["H", "2i", 0.4984, 0.7581, 0.3288]], "relaxed_in": "r²SCAN+rVV10", "starting_structure": "a measured one from the Crystallography Open Database"}, "values": {"mean_charges_e": {"Cu": 1.22, "C": 1.31, "O": -0.83, "N": -0.76, "H": 0.39}, "charges_of_unlike_sites_e": {"C1": 1.73, "C2": 1.71, "C3": 1.84, "C4": 0.36, "C5": 1.83, "C6": 0.36, "O1": -0.61, "O2": -0.62, "O3": -0.59, "O4": -1.21, "O5": -1.21, "O6": -1.21, "O7": -0.55, "O8": -0.58, "O9": -1.23, "O10": -0.55, "N1": 0.89, "N2": -1.33, "N3": 0.89, "N4": -1.32, "N5": -1.32, "N6": -1.32, "N7": -1.32, "N8": -1.29, "H1": 0.51, "H2": 0.5, "H3": 0.52, "H4": 0.5, "H5": 0.51, "H6": 0.09, "H7": 0.47, "H8": 0.49, "H9": 0.13, "H10": 0.49, "H11": 0.5, "H12": 0.51, "H13": 0.11, "H14": 0.08}, "mean_basin_volumes_Å3": {"Cu": 9.2, "C": 5.6, "O": 15.3, "N": 12.5, "H": 3.3}}, "ground_state": {"method": "r²SCAN+rVV10", "program": "our DFT code", "energy_above_hull_meV_per_atom": 287, "magnetic_order": "antiferromagnetic"}, "notes_on_the_results": {"notes": ["The basins leave out 3% of the cell, where the density is under 0.001 electrons per bohr³.", "The remaining notes are on the crystal's structure and ground state.", "Its volume ends 6% smaller than in the measured structure from which it began. The calculation leaves out thermal and zero-point expansion."]}, "run_times": {"this_property": ["Our DFT code, r²SCAN+rVV10 single point with Bader charges (78 atoms, 60 k-points, spin-polarised): 7.9 min on 16 vCPUs (Intel Xeon)."]}}